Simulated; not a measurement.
{"formula": "BaHgNiF6", "space_group": "P-31c", "property": "magnetic ground state among collinear orders", "method": {"name": "r²SCAN+U (U = 2.4 eV on Ni)", "program": "dft", "known_error": "On oxides and halides with a U in our tests, it told rightly whether a magnet has a net moment or is an antiferromagnet in 158 of 184, missed measured ordered moments by 0.3 μB on average, and gave an order to 10 of 11 that really have none. Its competing phases and elements may have used any of our builds. Put on one zero, their energies agreed within 0.13 meV per atom in nine of ten, but about one magnetic run in fifty ended in another state."}, "notes": ["The moments are spins alone, and a site's is that within a sphere whose radius is about 0.4 of its atom's shortest bond.", "The values with spin–orbit coupling rest on a further run, with no atom moved and the spins started along c. All the others leave it out.", "In our tests on five chlorides and bromides, the gap in r²SCAN with a U was up to 1.5 eV too narrow. We have tested no fluoride, whose gap may be several eV too narrow."], "caution": "Some of these results are doubtful; see the notes after them.", "values": {"magnetic_order": "ferromagnetic", "kind_of_order_is_decided_in_this_method": false, "net_moment_μB_per_formula_unit": 2.0, "magnetisation_T": 0.15, "site_moments_μB": {"Ni": 1.75}, "with_spin_orbit": {"sizes_of_spin_moments_μB": {"Ni": 1.75}, "net_spin_moment_μB_per_formula_unit": 2.0}, "without_it_on_the_same_k_points": {"sizes_of_spin_moments_μB": {"Ni": 1.75}, "net_spin_moment_μB_per_formula_unit": 2.0}, "list_of_orders": [{"order": "spins opposed in 2/3 of the Ni–Ni pairs at 5.72 Å and 1/3 at 6.35 Å", "energy_meV_per_magnetic_atom": -0.1}, {"order": "spins opposed in none of the Ni–Ni pairs at 5.72 Å and all at 6.35 Å", "energy_meV_per_magnetic_atom": -0.1}, {"order": "spins opposed in 2/3 of the Ni–Ni pairs at 5.72 Å and half at 6.35 Å", "energy_meV_per_magnetic_atom": -0.1}, {"order": "spins opposed in 2/3 of the Ni–Ni pairs at 5.72 Å and 2/3 at 6.35 Å", "energy_meV_per_magnetic_atom": 0.0}, {"order": "parallel spins", "energy_meV_per_magnetic_atom": 0}]}, "structure": {"cell": {"a": 5.719, "c": 10.859}, "sites": [["Ba", "2b", 0, 0, 0], ["Hg", "2c", "1/3", "2/3", 0.25], ["Ni", "2d", "2/3", "1/3", 0.25], ["F", "12i", 0.0386, 0.3832, 0.6446]], "relaxed_in": "r²SCAN+U (U = 2.4 eV on Ni)", "starting_structure": "a calculated one from the Alexandria database"}, "ground_state": {"method": "r²SCAN+U", "program": "dft", "energy_above_hull_meV_per_atom": 55}, "notes_on_the_results": {"notes": ["By their coarse meshes of k-points, the list's energies can be several meV off.", "The lowest orders that were compared lie within 1 meV per magnetic atom of each other, so in this method the crystal would order only below about 10 K, if at all, unless other pairs of spins couple more strongly.", "The magnetic order is undecided, since the lowest states are too close to rank with confidence. One of them has opposed spins and no net moment, and the values are for another.", "No state is clearly lower than this one, of those found from seven collinear starts. The list's distances and energies, per Ni, are from rougher runs with fewer k-points, on the structure relaxed from parallel spins. With the two compared states relaxed and with the full k-points, the lowest of them lies 0.1 meV per Ni below this state, which is too little to count. The list leaves out further states, from 0.0 up."]}}